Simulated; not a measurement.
{"film": "amorphous In–Ga oxide (In:Ga = 1:5)", "defect": "one added H", "method": "Plane-wave PAW DFT in VASP 6.6.1, with the potentials In_d, Ga_d_GW, Zn, O and H, at 450 eV, in a periodic amorphous cell of about 72 metal atoms, made self-consistent at the one k-point (¼, ¼, ¼). Each run begins with a rough one in PBEsol, which in a charged cell gives a BRMIX warning, as it starts from neutral atoms. Every run is a single point at a structure that r²SCAN relaxed in our DFT code, in a cell that a learned potential had quenched. A defect's structure is a minimum from a search about one site. It needn't be the lowest there, nor its charge the stable one. The cell has one defect for about 100 O, and a uniform background cancels any charge. Its O are matched to the perfect film's by the least movement, which also names any vacant site, and a distance from the defect is from the nearest of that site and its H. r²SCAN and LAK are meta-GGAs, and HSE06 is a screened hybrid. A shift is a core electron's binding energy, as XPS sees it, less its element's mean in the perfect cell. An initial-state shift has no hole, and is that of the depth of r²SCAN's 1s level, for the metals too. A shift with the hole comes from the cost in total energy of taking an electron from one atom's O 1s, In 3d, Ga 2p or Zn 2p shell and out of the cell, while the valence electrons relax, without spin, and the atoms and the other core electrons are held. That cost less the 1s level's depth is set against its mean over eight O, or two atoms of that metal, drawn at random from the perfect cell, and the difference is added to the initial-state shift. A defect's cell is aligned with the perfect one on the levels of the half of the atoms that lie furthest from the defect. The atoms described are any hydroxyl's O, the nearest metal to any H on metal and, where electrons are trapped, the nearby metal or pair of metals whose spheres gain most s electrons in r²SCAN. Beside an H, those must also match the metals that hold the electrons in our DFT code. If that leaves no O or no metal, the most changed one is added, which is that within 4 Å whose 1s level the defect moves most, up or down. In, Ga and Zn count as bonded to O within 2.65, 2.35 and 2.5 Å, and to H within 2.45, 2.2 and 2.25, and H to O within 1.3.", "film's_making": "The film is modelled by 8 cubic, periodic and stoichiometric cells of 180 atoms, with no surface and no hydrogen of their own. A learned potential cooled each from a melt, at 10 K/ps from 1,900 to 700 K, at no pressure. r²SCAN relaxed the cells to zero pressure, though a cube keeps a shear stress of about 1 GPa, and aged them: it put a vacancy (neutral, and +2) or a proton at each O, or a hydride beside each metal atom, relaxed, undid that and relaxed again, and kept any form that was over 0.04 eV lower with no O–O or metal–metal bond. A wider search can still find lower ones. A sputtered or ALD film isn't made so, and its structure may differ.", "known_errors": "An initial-state shift can have the wrong sign beside a defect: in our first 450 or so defects, r²SCAN's hole added 0.4 to 1.0 eV at a hydroxyl, and took 0.3 to 1.0 eV from a metal with trapped electrons, 0.2 ± 0.1 from a hydride's metal and 0.1 ± 0.2 from an O beside a vacancy. Beside a charged defect that was alone, with no free carriers, the shifts would be roughly 0.2 eV higher for each positive charge and lower for each negative one, which can be 100% of them, and that isn't added. The few drawn atoms leave the zero of the shifts with a hole unsure by about 0.04 eV, or 8% of a shift of 0.5 eV. In five defects' cells, a cutoff of 600 eV or four k-points moved r²SCAN's shifts by at most 0.01 eV, or 2% of their mean size. Between gases, such shifts were within about 5% of those of PySCF with all electrons, though each metal had only two or three gases. No larger cell was tried, and no second code has repeated a film.", "lab_check": "Against hydroxyls' measured O 1s shifts in eight crystalline hydroxides and oxyhydroxides, r²SCAN's were 14% (0.16 eV) off on average, mostly too small, which passes our bar of 25%. LAK's and HSE06's were 12% off. In amorphous InGaZnO₄, ZnGa₂O₄ and ZnAl₂O₄, seven separations of O 1s from a metal's line, less the same in that metal's own oxide, were 92% (0.23 eV) off in r²SCAN, which misses that bar, though the sources themselves scatter by 0.1 to 0.3 eV. The shifts of metal–metal bonds in GaSe and InSe had the right sign and were 33% too small, but are too few for a test. No shift at a vacancy or a hydride was checked.", "series": "XPS shifts: added H atoms in amorphous In–Ga oxide (In:Ga = 1:5)", "cell": {"name": "cell 4, site 140", "atoms_with_no_defect": "In12 Ga60 O108", "side_Å": 13.06, "film's_density_g/cm³": 5.5}, "charge": "−1", "hydrogen_is": "a hydroxyl", "atoms_within_4_Å_of_the_defect_or_described_below,_by_their_numbers_in_this_cell,_xyz_in_Å": "H 180: 0.00 0.00 0.00; O 130: 0.16 0.07 0.95; Ga 37: -1.33 -0.41 2.16; In 2: 1.87 -1.25 1.45; O 74: 0.85 -2.56 -0.02; Ga 48: -2.62 0.71 -0.71; O 81: -2.62 0.68 1.18; Ga 39: -1.09 2.45 -1.57; O 79: -0.58 -0.38 -3.03; O 149: 3.11 0.11 0.17; O 139: -0.22 -2.05 2.45; Ga 66: -0.75 -3.01 0.86; O 140: -2.34 -1.95 1.06; O 91: -2.91 -1.02 -1.46; O 118: 2.42 0.33 -2.41; Ga 51: 0.81 0.71 -3.26; O 114: 0.41 2.40 -2.66; O 146: -0.65 0.79 3.51; O 177: 2.40 0.60 2.71; O 85: -0.31 3.79 -0.43; Ga 61: 3.22 1.68 1.29", "about_this_form": ["Its H is bonded as at charge +1, and metals nearby trap the two further electrons. Except in Ga-rich films with no In, such forms nearly always lie over their site's form at +1 in HSE06, even with the Fermi level at the conduction edge.", "The film doesn't go back once this defect is undone, so its changes include a lasting rearrangement."], "atoms": [{"line": "O 1s of atom 130", "is": "a hydroxyl's O", "neighbours_(and_how_many_O_each_metal_has)": "Ga at 1.98 Å (6 O), In at 2.23 Å (7 O); H at 0.964 Å", "from_the_defect_Å": 0.96, "in_the_perfect_film": "Ga at 1.77 Å (4 O), Ga at 1.79 Å (4 O)", "moved_from_there_Å": 2.56, "initial-state_shift_in_r²SCAN_eV": 0.07, "of_which_the_change_from_the_perfect_film_eV": 1.1, "shift_with_the_hole_eV": {"r²SCAN": 0.67, "LAK": 0.8, "HSE06": 0.65}}, {"line": "Ga 2p of atom 39", "is": "a metal with a share of the trapped electrons", "neighbours": "O at 1.85, 1.92 and 1.94 Å; nearest metal Ga at 2.47 Å", "from_the_defect_Å": 3.11, "in_the_perfect_film": "O at 1.77, 1.82, 1.86 and 1.88 Å; nearest metal Ga at 3.04 Å", "moved_from_there_Å": 0.29, "s_electrons_gained_in_r²SCAN": 0.1, "initial-state_shift_in_r²SCAN_eV": -0.03, "of_which_the_change_from_the_perfect_film_eV": 0.47, "shift_with_the_hole_eV": {"r²SCAN": -0.42, "LAK": -0.44, "HSE06": -0.47}}, {"line": "Ga 2p of atom 48", "is": "a metal with a share of the trapped electrons", "neighbours": "O at 1.89, 1.91 and 1.94 Å; nearest metal Ga at 2.47 Å", "from_the_defect_Å": 2.8, "in_the_perfect_film": "O at 1.79, 1.86, 1.87 and 1.89 Å; nearest metal Ga at 3.07 Å", "moved_from_there_Å": 0.31, "s_electrons_gained_in_r²SCAN": 0.08, "initial-state_shift_in_r²SCAN_eV": 0.12, "of_which_the_change_from_the_perfect_film_eV": 0.33, "shift_with_the_hole_eV": {"r²SCAN": -0.27, "LAK": -0.28, "HSE06": -0.32}}], "other_atoms_within_4_Å": {"columns": "the atom (and its neighbours), its distance from the defect in Å, its initial-state shift in r²SCAN, and the change in that from the perfect film, in eV", "rows": ["Ga 37 (6 O, was 5 O) 2.57 -0.07 -0.01", "In 2 (7 O, was 6 O) 2.68 -0.17 0.02", "O 74 (InGa2) 2.70 0.20 0.07", "O 81 (Ga3) 2.96 -0.17 -0.35", "O 79 (Ga2) 3.11 -0.74 -0.26", "O 149 (InGa2) 3.11 -0.65 0.01", "O 139 (InGa3, was InGa2) 3.20 -0.58 -0.29", "Ga 66 (5 O) 3.22 -0.15 -0.06", "O 140 (Ga4) 3.22 -0.07 0.15", "O 91 (Ga3) 3.41 0.26 -0.08", "O 118 (Ga3) 3.43 0.36 0.08", "Ga 51 (4 O) 3.44 -0.41 -0.15", "O 114 (InGa2) 3.60 -0.23 0.14", "O 146 (Ga3) 3.66 -0.02 0.03", "O 177 (InGa3, was InGa2) 3.67 0.14 0.19", "O 85 (Ga3) 3.83 0.47 -0.11", "Ga 61 (5 O) 3.85 -0.14 0.05"]}, "initial-state_shifts_in_r²SCAN_of_the_cell's_107_O_other_than_a_hydroxyl's": {"mean_change_from_the_perfect_film_of_the_12_within_4_Å_eV": -0.04, "greatest_eV": {"here": 1.05, "at_the_same_sites_in_the_perfect_film": 1.01}, "number_over_+0.8_eV": {"here": 3, "at_the_same_sites_in_the_perfect_film": 3}}, "rough_addition_to_the_shifts_beside_the_defect_if_it_were_alone,_with_no_background_or_free_carriers,_as_a_point_charge_in_the_film's_calculated_static_permittivity_eV": -0.22, "mean_seconds_for_one_hole_on_16_vCPUs,_with_the_last_two_starting_from_r²SCAN's_orbitals": {"the start in PBEsol": 292, "r²SCAN": 437, "LAK": 525, "HSE06": 3268}, "run_times": ["r²SCAN ground state, with core levels and field gradients, in VASP, 2 runs (180 to 181 atoms): 666 to 686 s each on 16 vCPUs (Intel Xeon).", "single points with a core hole in r²SCAN, then LAK, then HSE06, in VASP, 3 runs (181 atoms): 4,072 to 5,319 s each on 16 vCPUs (AMD EPYC).", "LAK ground state, with core levels and field gradients, in VASP (181 atoms): 715 s on 16 vCPUs (AMD EPYC).", "HSE06 ground state, with core levels and field gradients, in VASP (181 atoms): 3,462 s on 16 vCPUs (AMD EPYC)."]}